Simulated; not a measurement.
{"formula": "P4N4Cl8", "space_group": "P4_2/n", "property": "spin–orbit splittings at the band edges", "method": {"name": "r²SCAN with spin–orbit coupling", "program": "dft", "known_error": "In our tests on 11 semiconductors with no atom heavier than tellurium, r²SCAN's split-off energies were typically 5% under the measured ones (in Carrier and Wei, arXiv:cond-mat/0403409), while its gaps are usually too narrow, and its spin splittings have had only one test against measurement (Sakano et al., arXiv:1205.3005)."}, "notes": ["The bands, and so the gap, were made self-consistent with spin–orbit coupling, with no atom moved.", "The crystal has an inversion, which with time reversal keeps every level twofold, so no band's spins are split.", "Coordinates of k are in the reciprocal axes of the conventional cell.", "The remaining notes are on the crystal's structure and ground state.", "A real form can lie above another if it is made at high pressure or temperature. DFT can also misrank two forms, as r²SCAN puts rutile above anatase, and hcp Co above bcc.", "In a crystal of molecules, the gap in r²SCAN+rVV10 was typically 35 to 45% narrower than by G₀W₀ in our tests."], "values": {"r²SCAN_gap_without_the_coupling_eV": 4.42, "r²SCAN_gap_with_the_coupling_eV": 4.42, "valence_top_at": "Γ", "conduction_bottom_at": "near k = (0, 0, 0.38)", "valence_spin_splitting_meV": 0, "valence_spin_splitting_coefficient_α_eV_Å": 0, "conduction_spin_splitting_meV": 0, "conduction_spin_splitting_coefficient_α_eV_Å": 0}, "structure": {"origin_choice": 2, "cell": {"a": 10.693, "c": 5.844}, "sites": [["P", "8g", 0.0729, 0.2038, 0.1877], ["N", "8g", 0.1111, 0.3455, 0.1658], ["Cl", "8g", 0.05, 0.1428, 0.8658], ["Cl", "8g", 0.0997, 0.8079, 0.6792]], "relaxed_in": "r²SCAN+rVV10", "starting_structure": "a measured one from the Crystallography Open Database"}, "ground_state": {"method": "r²SCAN+rVV10", "program": "dft", "energy_above_hull_meV_per_atom": 6, "magnetic_order": "none"}, "notes_on_the_results": {"notes": ["Without the coupling, neither edge is a threefold level that lies clear of the other bands, so no split-off energy is given.", "The remaining notes are on the crystal's structure and ground state.", "The crystal lies 6 meV per atom above another structure of this formula, one from our own calculations in space group P4_1, whose strongest bonds, judged by their lengths, form chains."]}, "run_times": {"this_property": ["r²SCAN single point (32 atoms, 16 k-points): 16 s on 4 vCPUs (AMD EPYC).", "r²SCAN single point (32 atoms, 72 k-points): 11 s on 16 vCPUs (AMD EPYC).", "r²SCAN single point with band energies, 2 runs (32 atoms, 16 k-points): 10 s (bands at 16 k-points) and 14 s (bands at 28 k-points) on 16 vCPUs.", "r²SCAN+SOC single point with band energies (32 atoms, 16 k-points, with a search for the band edges over many further k-points): 21 s on 16 vCPUs (AMD EPYC).", "Together these used 16 vCPU-minutes."]}}